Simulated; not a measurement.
{"formula": "In", "space_group": "P6_3/mmc", "property": "orbital make-up of the electronic states", "method": {"name": "r²SCAN, with Löwdin's projections of the states", "program": "our DFT code", "known_error": "In our tests on 61 crystals, our DFT code and VASP agreed within 0.05 eV on a centre and 1 point on a share nine times in ten, but another choice of orbitals often changes a share by 10 to 60% of itself, and typically moves a centre by 0.1 eV, or by 0.3 for an early metal's d and 0.7 for a metal's p."}, "notes": ["Our DFT code projects the states on free atoms' orbitals, made orthogonal by Löwdin's method, and our own script averages over energy, so counts and shares are approximate.", "A shell's centre is the mean energy of the middle 80% of its filled states, over all its element's atoms, and its marks are the means around their 10% and 90% points. Its count includes its share of the bonds, so a formally empty shell has one too.", "Energies are from the Fermi level, and states are counted down to −17 eV. A shell may have gaps between its marks, so its centre is a mean and needn't be a level. Weight in a distant band can pull a mark far out, and the centre too.", "Densities of states are of both spins, and are converged to about 5%, except beside narrow peaks and in dips. Those at the Fermi level are averaged over about 0.1 eV, so beside a steep edge they take in its tail.", "The rest of the states lies in shells that aren't named, such as most elements' outer s, or in no orbital, as between the atoms.", "These states are calculated without spin–orbit coupling, which would split In 5p."], "values": {"filled_shells": {"In 5s": {"electrons_per_atom": 1.3, "centre_eV": -4.44, "lower_mark_eV": -8.3, "upper_mark_eV": -1.0}, "In 5p": {"electrons_per_atom": 1.7, "centre_eV": -3.6, "lower_mark_eV": -7.9, "upper_mark_eV": -0.5}}, "states_at_the_fermi_level_per_eV_per_atom": 0.39, "mean_states_per_eV_per_atom_in_ranges_from_the_fermi_level": {"−1.5 to 0 eV": 0.45, "−0.3 to 0 eV": 0.44, "0 to 0.3 eV": 0.38, "0 to 1.5 eV": 0.46}, "shares_at_the_fermi_level_percent": {"In 5p": 66, "In 5s": 32, "the rest": 3}, "states_at_the_fermi_level_per_eV_per_atom_of_its_element": {"In 5s": 0.13, "In 5p": 0.26}}, "structure": {"cell": {"a": 3.315, "c": 11.058}, "sites": [["In", "2a", 0, 0, 0], ["In", "2c", "1/3", "2/3", 0.25]], "relaxed_in": "r²SCAN", "starting_structure": "a calculated one from the Open Quantum Materials Database"}, "ground_state": {"method": "r²SCAN", "program": "our DFT code", "energy_above_hull_meV_per_atom": 4, "magnetic_order": "none"}, "notes_on_the_results": {"notes": ["Within 1.5 eV of the Fermi level the density of states, per eV and atom and averaged over about 0.1 eV, is highest (0.53) at +0.80 eV. Within 1.5 eV of the Fermi level it is lowest (0.37) at +0.10 eV.", "The remaining notes are on the crystal's structure and ground state.", "r²SCAN puts another form of this element lower, and its energy above the hull is measured from that."]}, "run_times": {"this_property": ["Our DFT code, r²SCAN single point with density of states (4 atoms, 576 k-points, 3,174-point k-mesh for the density of states): 18 s on 4 vCPUs (AMD EPYC)."]}}